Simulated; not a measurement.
{"formula": "KAuSe", "space_group": "Cmcm", "property": "point defect", "of": {"defect": "interstitial H"}, "method": {"name": "r²SCAN+rVV10 supercell at one k-point, searched from several starting structures in PBEsol, corrected for its size, and set against HSE06's band edges", "program": "VASP 6.6.1, with our DFT code for the band edges and the permittivity, and pydefect 0.10.1 for the correction", "known_error": "Hydrogen's levels were 0.07 eV from measured ones on average in eight semiconductors, and localised holes were up to 0.8 eV too deep; formation energies were 0.5 eV off for Schottky and Frenkel pairs, nearly all in halides, and a like calculation of neutral oxygen vacancies was 0.8 eV off."}, "notes": ["Charges from +1 to −1 were calculated, in a supercell of 48 atoms whose images lie 12.3 Å apart. There, at one mean-value k-point, away from Γ, VASP relaxed eleven defect structures with PBEsol, and then, with r²SCAN+rVV10, the best at each charge that the defect held. A relaxation stops, often at its first step in the second functional, once it is predicted to gain under 4 meV more in the first or 8 meV in the second, and that gain is counted. One that runs out of steps may have up to 50 meV left. The size correction (after Kumagai and Oba) uses a static permittivity of 5.5 to 10.7 by axis.", "H₂ is taken as no richer than at 1000 K and 1 bar, and all else is at 0 K.", "The remaining notes are on the crystal's structure and ground state.", "The gap in r²SCAN+rVV10 is typically 20 to 30% too narrow, by our tests.", "With spin–orbit coupling a gap in r²SCAN+rVV10 is usually too narrow, so it needn't be nearer the real one than the gap without."], "caution": "Some of these results are doubtful; see the notes after them.", "values": {"host_band_gap_eV": 2.74, "stable_charges": [1, 0, -1], "transition_levels": [{"charges": "+1/0", "above_valence_band_eV": null, "below_conduction_band_eV": null}, {"charges": "0/-1", "above_valence_band_eV": 1.38, "below_conduction_band_eV": 1.36, "kind": "hole localised at the defect"}], "formation_energy_with_fermi_level_at_valence_band_top_eV": {"+1": 0.85, "0": 1.89, "-1": 3.27}, "formation_energy_with_fermi_level_in_mid_gap_eV": 1.89, "growth_for_these_energies": {"favours_the_defect": "most", "chemical_potentials_from_elements_at_0_K_eV": {"H": -0.71}, "in_equilibrium_with": ["H₂ gas at 1000 K and 1 bar"]}, "unpaired_electrons": {"+1": 0, "0": 1, "-1": 0}}, "structure": {"cell": {"a": 6.413, "b": 8.099, "c": 6.593}, "sites": [["K", "4c", 0, 0.3641, 0.25], ["Au", "4a", 0, 0, 0], ["Se", "4c", 0, 0.7785, 0.25]], "relaxed_in": "r²SCAN+rVV10", "starting_structure": "a measured one from the Crystallography Open Database"}, "ground_state": {"method": "r²SCAN+rVV10", "program": "our DFT code", "energy_above_hull_meV_per_atom": 0, "magnetic_order": "none"}, "notes_on_the_results": {"notes": ["Aligned by the mean electrostatic potential, HSE06's valence-band top lies 0.38 eV below r²SCAN+rVV10's, and its conduction-band bottom 0.18 eV above r²SCAN+rVV10's, whose gap is 2.18 eV with the supercell's settings. These values leave out spin–orbit coupling, which narrows the ground state's gap by 0.12 eV. Unless it is said below, a deep level stays put while those edges move, so its depth changes by that edge's shift.", "The level (+1/0) isn't settled, since if the localised hole comes out too deep, it comes out too near the valence band. The crossing (+1/−1) doesn't depend on that, and lies 1.21 eV above the valence-band top. At the level (0/−1) the hole is localised on a single Au (one with 1 H and 1 Se neighbours). Its energy is taken from the orbital that it empties, in the distorted cell with that orbital filled, since r²SCAN would spread it out, and moves with the valence-band top from r²SCAN to HSE06. In our tests holes that spread this far over their neighbours came out 0.2 to 0.3 eV too deep in a cell of the usual size.", "At a charge of +1, it has 1 Se at 1.57 Å. At a charge of −1, it has 1 Au at 1.61 Å and 1 K at 2.40 Å, and one Au atom has moved 1.3 Å off its site. At a charge of 0 the defect has the localised hole. 40% of its orbital is on one Au, with 12% on one H and 20% in all on two Se nearby. The Au's bond to H, of 1.61 Å, lengthens by 0.08 Å, and its bond to Se, of 2.44 Å, lengthens by 0.06 Å. The angle between those two bonds closes from 168° to 106°.", "The following capture's numbers are only for information, and aren't settled, since the carrier is loosely trapped, and in GaN such a one's emission came out 0.8 eV too low. At a charge of 0 the defect can capture an electron from the conduction-band bottom, which frees 1.36 eV. The atoms then move, by 20.2 amu^½ Å in mass-weighted distance, and give 0.68 eV to phonons, so the emission peaks at 0.68 eV. Of that relaxation, 0.14 eV is the correction for the cell's size, mostly for the ions' polarisation beyond it. The motion and its forces are only those within the cell. By the forces that set off that motion, the phonons' mean energy is 41 meV, and so the Huang–Rhys factor is 17. That makes the band 0.39 eV wide at half its height in the cold, and 0.48 eV at 300 K. The two states' parabolas cross 0.17 eV up, which is the classical barrier to capture without light. Any error in HSE06's gap passes into these energies.", "At a charge of −1 at least one starting structure didn't settle, or rearranged the whole cell, and is left out.", "These numbers aren't settled, and are only for information. Counted from the valence-band top, the runs put the level (+1/0) at 1.03 eV.", "The charge 0 is stable by only 0.18 eV, which is within this method's error, so it may not be stable at all. Only its likeliest places were calculated, so a lower one may have been missed. Only the nearest neighbours are listed, so longer bonds may be left out. HSE06 often makes so wide a gap too narrow, by a few tenths of an eV or, in the widest, by over 2 eV, so levels may lie further from one edge or both than is given, and one just inside the true gap may be missed. The edges' error also passes into the formation energies of charged states, and of those with a shallow or localised carrier."]}, "run_times": {"this_property": ["Our DFT code, r²SCAN single point, 2 runs (6 atoms): 7 s (60 k-points) and 9 s (216 k-points) on 4 vCPUs (AMD EPYC).", "Our DFT code, r²SCAN single point with band energies, 3 runs (6 atoms, 60 k-points): from 7 s (bands at 16 k-points) to 11 s (bands at 76 k-points) on 4 vCPUs (AMD EPYC), summing to 26 s.", "Our DFT code, HSE06 single point with band energies (6 atoms, 64 k-points, bands at 3 k-points): 45 s on 16 vCPUs (AMD EPYC).", "Our DFT code, r²SCAN single point with band energies (6 atoms, 180 k-points, bands at 4 k-points): 11 s on 4 vCPUs (AMD EPYC).", "Our DFT code, r²SCAN DFPT Γ-point phonons, permittivity and Born charges with their ground state (6 atoms, 108 k-points, further k-points of its own for the field's response): 31 s on 16 vCPUs (AMD EPYC).", "pydefect, finite-size charge corrections, 15 runs: 2 to 4 s each on 4 vCPUs, summing to 38 s.", "Its runs, timed or not, include those on the perfect crystal, and any on an element, but not those behind its hull of competing phases."]}}